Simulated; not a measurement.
{"material": "amorphous Ga₀.₇Zr₀.₃O₁.₆₅ on 4H-SiC", "family": "amorphous insulators on GaN and silicon carbide", "design": {"channel": "4H-SiC", "host": "Ga", "guest": "Zr", "share": 0.3, "nitrogen": 0}, "what": "one cell of amorphous Ga₀.₇Zr₀.₃O₁.₆₅", "formula": "Ga30Zr13O71", "method": "Quenched from the melt with the learned potential PET-MAD, which also gave the vibrations, and relaxed with its cell in r²SCAN (our DFT code). The gap with vibrations is from one snapshot, so its difference from the gap at rest is noisy. A gap is at Γ. It passes over one filled level for every 20 anions, and up to as many empty ones that are spread over fewer than ten atoms. The optical permittivity is from r²SCAN in VASP.", "check_against_measurements": {"summary": "Barriers for holes were compared with 18 photoemission values from three groups, mostly of simple oxides on GaN. A change of insulator within one group's values was 0.63 eV off, against 1.03 eV for predicting no change, but among the metal oxides alone it was hardly better than predicting no change. Barriers for electrons failed the same check (1.6 eV off, no better than no change), and oxynitrides, the interface's own dipole and the other properties are unchecked.", "properties": {"barrier for holes": {"bar": "missed, with an error in a change of 0.63 eV, where 0.5 was allowed and predicting no change gives 1.03", "least_change_taken_as_resolved": "0.65 eV"}}, "failed": {"barrier for electrons": "an error in a change of 1.63 eV, against a bar of 0.50 and 1.60 for predicting no change"}}, "known_limit": "Against 12 measured cases on GaN and SiC, ten of this method's conduction edges were within about 0.8 eV, as often high as low. MgO's was about 3 eV too low, and that of an oxide of Al and Ti 1.5 eV too high. So a change in the barrier for electrons between insulators was no better than predicting none.", "caveats": ["By our own rule, a cell is partly crystallised if its cations' strongest Bragg peak is over half a perfect crystal's. Glassy ones have 0.15 to 0.4 of it, and some lie between.", "The hybrid's gaps of these glasses can miss those of real films by about 2 eV either way. Silica's is 9.9 eV against a measured 8.9 (Afanas'ev and Stesmans, 2000), and MgO's barriers on GaN are 2.3 eV for holes and 0.1 for electrons, against a measured 1.2 and 2.8 (Supardan and colleagues, 2019)."], "quench_ps": 13.8, "partly_crystallised": false, "density_g_cm3": 4.757, "optical_permittivity_zz": 3.465, "gap_ev": {"r2scan": 3.497, "hse06": 4.629, "dielectric_dependent_pbe0": 5.755, "dielectric_dependent_pbe0_with_vibrations": 5.545}, "cations": {"Ga": {"anions_around": 4.4, "median_bond_angstrom": 1.873}, "Zr": {"anions_around": 6.154, "median_bond_angstrom": 2.145}}, "largest_force_left_ev_angstrom": 0.047, "structure_from_learned_potential": {"lattice_angstrom": [[11.564, 0.0, 0.0], [0.0, 11.564, 0.0], [0.0, 0.0, 11.564]], "sites_fractional": [["O", 0.8575, 0.7083, 0.2853], ["O", 0.4227, 0.8604, 0.9063], ["O", 0.4148, 0.3637, 0.6071], ["Ga", 0.575, 0.3606, 0.6299], ["O", 0.8106, 0.0164, 0.2156], ["Zr", 0.7251, 0.218, 0.8281], ["Ga", 0.1556, 0.0221, 0.6813], ["O", 0.0757, 0.6615, 0.4344], ["Zr", 0.1711, 0.6377, 0.8391], ["Zr", 0.9534, 0.3703, 0.8776], ["O", 0.2972, 0.1501, 0.2582], ["O", 0.8883, 0.2765, 0.7345], ["O", 0.933, 0.9353, 1.0], ["O", 0.8163, 0.5052, 0.3783], ["O", 0.4836, 0.7855, 0.4418], ["Zr", 0.9185, 0.6432, 0.7224], ["Ga", 0.3916, 0.3355, 0.4486], ["Zr", 0.657, 0.5241, 0.9122], ["O", 0.0747, 0.1006, 0.3691], ["Ga", 0.5489, 0.8051, 0.8268], ["O", 0.7295, 0.1952, 0.0334], ["Ga", 0.2121, 0.3686, 0.939], ["Ga", 0.7892, 0.9237, 0.791], ["Ga", 0.9675, 0.2041, 0.6194], ["O", 0.6886, 0.8451, 0.8822], ["O", 0.1899, 0.9431, 0.5309], ["O", 0.994, 0.4222, 0.058], ["O", 0.5037, 0.5629, 0.5187], ["Ga", 0.39, 0.637, 0.4359], ["O", 0.1486, 0.5726, 0.2157], ["O", 0.1497, 0.0292, 0.8556], ["O", 0.5337, 0.4404, 0.9876], ["Ga", 0.4587, 0.9321, 0.043], ["O", 0.9399, 0.1897, 0.2006], ["O", 0.7695, 0.3833, 0.8842], ["O", 0.3104, 0.7138, 0.5641], ["Zr", 0.6397, 0.8396, 0.5153], ["O", 0.3776, 0.3921, 0.3037], ["Ga", 0.8372, 0.8669, 0.2799], ["O", 0.1897, 0.2644, 0.0594], ["O", 0.6862, 0.8868, 0.3538], ["Ga", 0.0674, 0.5606, 0.0783], ["O", 0.9795, 0.6837, 0.0406], ["O", 0.1604, 0.4589, 0.6228], ["O", 0.6012, 0.604, 0.2901], ["Zr", 0.8718, 0.0973, 0.0521], ["Ga", 0.4352, 0.1042, 0.3278], ["Ga", 0.1738, 0.6082, 0.5578], ["Ga", 0.6474, 0.5501, 0.4304], ["O", 0.5815, 0.4709, 0.7416], ["O", 0.0146, 0.9501, 0.7052], ["O", 0.326, 0.7064, 0.3027], ["Ga", 0.9165, 0.9197, 0.5799], ["O", 0.4993, 0.8559, 0.1767], ["Ga", 0.6437, 0.9514, 0.1976], ["Ga", 0.1625, 0.7058, 0.304], ["O", 0.1372, 0.8552, 0.2733], ["O", 0.6018, 0.9982, 0.0359], ["O", 0.6701, 0.4053, 0.509], ["O", 0.8934, 0.5254, 0.5929], ["O", 0.7565, 0.9162, 0.6349], ["O", 0.0095, 0.5436, 0.8407], ["O", 0.2514, 0.2653, 0.4873], ["O", 0.4389, 0.23, 0.0644], ["Ga", 0.278, 0.9356, 0.8785], ["Ga", 0.4134, 0.8372, 0.3032], ["O", 0.5551, 0.0896, 0.2261], ["O", 0.316, 0.5849, 0.7682], ["O", 0.7316, 0.6104, 0.0536], ["O", 0.7161, 0.6822, 0.5015], ["O", 0.7904, 0.6309, 0.8397], ["Zr", 0.2335, 0.3234, 0.6699], ["O", 0.9096, 0.8085, 0.8241], ["Ga", 0.1072, 0.9478, 0.3933], ["O", 0.5401, 0.6496, 0.8517], ["Zr", 0.8968, 0.6471, 0.4465], ["O", 0.4851, 0.2008, 0.4437], ["O", 0.5132, 0.785, 0.6691], ["Zr", 0.8833, 0.1208, 0.3711], ["O", 0.1237, 0.1783, 0.6495], ["O", 0.5627, 0.2046, 0.879], ["O", 0.5324, 0.9865, 0.5545], ["Zr", 0.4669, 0.6027, 0.6956], ["O", 0.1243, 0.3386, 0.2758], ["Ga", 0.5806, 0.1547, 0.0664], ["O", 0.3686, 0.967, 0.3838], ["O", 0.7402, 0.8176, 0.1394], ["Ga", 0.035, 0.9126, 0.8713], ["O", 0.3106, 0.9616, 0.7141], ["Ga", 0.6069, 0.1273, 0.5255], ["O", 0.17, 0.8064, 0.8916], ["O", 0.9138, 0.759, 0.582], ["O", 0.0982, 0.6763, 0.6868], ["O", 0.9259, 0.2805, 0.4783], ["O", 0.1146, 0.336, 0.8178], ["Ga", 0.464, 0.3175, 0.9278], ["Ga", 0.2334, 0.4573, 0.2964], ["Ga", 0.8327, 0.4031, 0.4998], ["Ga", 0.713, 0.6635, 0.2031], ["O", 0.9147, 0.0758, 0.5473], ["Ga", 0.0422, 0.2921, 0.137], ["O", 0.3328, 0.3296, 0.842], ["O", 0.2634, 0.5333, 0.4366], ["Zr", 0.833, 0.7495, 0.9838], ["O", 0.7249, 0.1306, 0.4229], ["O", 0.9635, 0.221, 0.9753], ["O", 0.9343, 0.9236, 0.4011], ["Zr", 0.3673, 0.8912, 0.561], ["Ga", 0.3016, 0.1578, 0.0987], ["O", 0.6425, 0.2168, 0.6573], ["O", 0.197, 0.5238, 0.9809], ["Ga", 0.1813, 0.2125, 0.357], ["O", 0.3207, 0.0128, 0.0311], ["O", 0.8062, 0.0683, 0.8496]]}, "structure_after_r2scan": {"lattice_angstrom": [[11.538, 0.067, -0.041], [0.067, 11.726, -0.131], [-0.041, -0.131, 11.389]], "sites_fractional": [["O", 0.8559, 0.7077, 0.2855], ["O", 0.4238, 0.8596, 0.9073], ["O", 0.415, 0.3641, 0.6054], ["Ga", 0.5757, 0.3629, 0.6268], ["O", 0.8104, 0.0154, 0.2154], ["Zr", 0.7254, 0.219, 0.8286], ["Ga", 0.1542, 0.0224, 0.6846], ["O", 0.077, 0.6611, 0.435], ["Zr", 0.1729, 0.6382, 0.8437], ["Zr", 0.9516, 0.3732, 0.8767], ["O", 0.2919, 0.1484, 0.2579], ["O", 0.8864, 0.2753, 0.7341], ["O", 0.9323, 0.9356, 0.0012], ["O", 0.816, 0.5031, 0.3746], ["O", 0.4841, 0.7852, 0.4413], ["Zr", 0.9202, 0.6436, 0.7217], ["Ga", 0.3897, 0.3322, 0.4452], ["Zr", 0.6567, 0.5256, 0.9108], ["O", 0.0744, 0.0984, 0.3698], ["Ga", 0.5528, 0.8074, 0.8288], ["O", 0.7271, 0.1948, 0.0391], ["Ga", 0.2115, 0.3694, 0.9394], ["Ga", 0.7939, 0.925, 0.7932], ["Ga", 0.9688, 0.2022, 0.6192], ["O", 0.6935, 0.8466, 0.8826], ["O", 0.1901, 0.9417, 0.5314], ["O", 0.9913, 0.4246, 0.0587], ["O", 0.5053, 0.5629, 0.5163], ["Ga", 0.3917, 0.6372, 0.4334], ["O", 0.1466, 0.5698, 0.2171], ["O", 0.1482, 0.0266, 0.8601], ["O", 0.5341, 0.4434, 0.9853], ["Ga", 0.4595, 0.9342, 0.045], ["O", 0.9399, 0.1883, 0.202], ["O", 0.7675, 0.3828, 0.8862], ["O", 0.3137, 0.7136, 0.5663], ["Zr", 0.641, 0.8379, 0.517], ["O", 0.3728, 0.3856, 0.299], ["Ga", 0.8387, 0.866, 0.2794], ["O", 0.1878, 0.266, 0.0576], ["O", 0.6884, 0.8874, 0.3553], ["Ga", 0.0646, 0.5603, 0.078], ["O", 0.9818, 0.6854, 0.0404], ["O", 0.1673, 0.4629, 0.6271], ["O", 0.5998, 0.6066, 0.2884], ["Zr", 0.8706, 0.0976, 0.0516], ["Ga", 0.4282, 0.0981, 0.329], ["Ga", 0.1776, 0.6086, 0.5595], ["Ga", 0.649, 0.5492, 0.4282], ["O", 0.5831, 0.4762, 0.7377], ["O", 0.0146, 0.9478, 0.7058], ["O", 0.3263, 0.7053, 0.2998], ["Ga", 0.9176, 0.9185, 0.5769], ["O", 0.5022, 0.8554, 0.1757], ["Ga", 0.645, 0.9527, 0.1992], ["Ga", 0.1629, 0.7045, 0.3037], ["O", 0.1348, 0.8502, 0.27], ["O", 0.602, 0.9989, 0.0352], ["O", 0.6721, 0.406, 0.5069], ["O", 0.8969, 0.5248, 0.5901], ["O", 0.7585, 0.9171, 0.6351], ["O", 0.0099, 0.5425, 0.8402], ["O", 0.2473, 0.2692, 0.4859], ["O", 0.4386, 0.2322, 0.0657], ["Ga", 0.2786, 0.9346, 0.8809], ["Ga", 0.4145, 0.8331, 0.3009], ["O", 0.5502, 0.0865, 0.2281], ["O", 0.3199, 0.5914, 0.7733], ["O", 0.7322, 0.6135, 0.0526], ["O", 0.7159, 0.6813, 0.5011], ["O", 0.7919, 0.6298, 0.8388], ["Zr", 0.2347, 0.324, 0.6692], ["O", 0.9114, 0.8063, 0.8241], ["Ga", 0.1095, 0.9479, 0.3901], ["O", 0.5439, 0.6544, 0.8523], ["Zr", 0.8983, 0.6441, 0.4443], ["O", 0.48, 0.1963, 0.4451], ["O", 0.5172, 0.7871, 0.6687], ["Zr", 0.882, 0.1191, 0.3706], ["O", 0.1258, 0.176, 0.6498], ["O", 0.5627, 0.2054, 0.8782], ["O", 0.5324, 0.9866, 0.5545], ["Zr", 0.468, 0.6079, 0.6946], ["O", 0.1183, 0.3391, 0.2758], ["Ga", 0.5792, 0.1536, 0.0691], ["O", 0.3648, 0.9629, 0.3818], ["O", 0.7407, 0.8182, 0.1389], ["Ga", 0.0366, 0.9095, 0.8738], ["O", 0.3119, 0.9622, 0.717], ["Ga", 0.6049, 0.1254, 0.5258], ["O", 0.1721, 0.8067, 0.8957], ["O", 0.9126, 0.7581, 0.5803], ["O", 0.0993, 0.6764, 0.6896], ["O", 0.9267, 0.2782, 0.477], ["O", 0.1126, 0.3357, 0.8168], ["Ga", 0.4652, 0.3187, 0.9296], ["Ga", 0.2298, 0.4542, 0.2963], ["Ga", 0.8344, 0.4024, 0.4966], ["Ga", 0.7112, 0.6668, 0.2037], ["O", 0.9134, 0.0747, 0.5488], ["Ga", 0.0357, 0.2916, 0.133], ["O", 0.3331, 0.3306, 0.8415], ["O", 0.2662, 0.5344, 0.4353], ["Zr", 0.8332, 0.7493, 0.9838], ["O", 0.7232, 0.131, 0.4228], ["O", 0.9588, 0.2249, 0.9775], ["O", 0.937, 0.9235, 0.3999], ["Zr", 0.3673, 0.8916, 0.5618], ["Ga", 0.301, 0.162, 0.0973], ["O", 0.6414, 0.2201, 0.6571], ["O", 0.1967, 0.5228, 0.9823], ["Ga", 0.174, 0.2133, 0.3553], ["O", 0.3226, 0.0163, 0.0317], ["O", 0.8059, 0.0695, 0.8527]]}, "run_times": ["r²SCAN and HSE06 on the channel's crystal in our DFT code (8 atoms): 8 s on 16 vCPUs (Intel Xeon).", "melt, quench and vibrations of the glass with PET-MAD, 6 runs (114 atoms): 2,698 to 2,878 s each on 4 vCPUs (AMD EPYC).", "r²SCAN relaxation of the glass in our DFT code, 6 runs (114 atoms): 90 to 799 s each on 16 vCPUs (AMD EPYC, Intel Xeon).", "levels of the glass in our DFT code, once with HSE06 and twice with dielectric-dependent PBE0, 6 runs (114 atoms): 331 to 737 s each on 16 vCPUs (AMD EPYC, Intel Xeon).", "melt and quench of the insulator on the channel with PET-MAD, 10 runs (286 atoms): 660 to 1,537 s each on 16 vCPUs (AMD EPYC, Intel Xeon).", "r²SCAN relaxation of the stack in our DFT code, 10 runs (382 atoms): 188 to 759 s each on 16 vCPUs (AMD EPYC, Intel Xeon)."]}